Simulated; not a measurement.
{"formula": "Ca2Pt3O8", "space_group": "R-3m", "property": "point defect", "of": {"defect": "La on Ca's site"}, "method": {"name": "HSE06 supercell at one k-point, with the atoms held where r²SCAN left them after a search in PBEsol, and corrected for its size", "program": "VASP 6.6.1, with our DFT code for the band gap and the permittivities, and pydefect 0.10.1 for the correction", "known_error": "Twenty donors' levels were 0.13 eV from measured ones on average, but the eight deeper than 0.1 eV were 0.3 off and the worst 1.2."}, "notes": ["Charges from +1 to −1 were calculated, in a supercell of 78 atoms whose images lie 10.8 Å apart. There, at one mean-value k-point, away from Γ, VASP relaxed eleven defect structures with PBEsol, and then, with r²SCAN, the best at each charge that the defect held. A relaxation stops, often at its first step in the second functional, once it is predicted to gain under 4 meV more in the first or 8 meV in the second, and that gain is counted. One that runs out of steps may have up to 50 meV left. The size correction (after Kumagai and Oba) uses a static permittivity of 7.4 to 9.5 by axis.", "VASP then ran HSE06 on three of the defect's structures and on the perfect cell, with the atoms held. Those are the states that were stable in r²SCAN or might become so, with any other spin that lay lowest in PBEsol but that neither of the two could hold, and the hybrid hasn't tested any other charge. The valence-band top is the perfect cell's highest level, moved by r²SCAN's step from its k-point to the true top, and the gap of 2.9 eV is HSE06's by our DFT code. These values leave out spin–orbit coupling, which widens the ground state's gap by 0.06 eV.", "Only the nearest neighbours are listed, so longer bonds may be left out.", "In such a compound of Pt, HSE06's gap may be too wide as well as too narrow, and the levels' depths err with it.", "The remaining notes are on the crystal's structure and ground state.", "In our tests on compounds of Rh, Ir, Pd, Pt or Au with oxygen or a halogen, the gap in r²SCAN was typically 30 to 50% narrower than HSE06's, which may itself be too wide."], "caution": "Some of these results are doubtful; see the notes after them.", "values": {"host_band_gap_eV": 2.91, "stable_charges": [1, 0], "further_charges_may_be_stable": true, "transition_levels": [{"charges": "+1/0", "above_valence_band_eV": 2.02, "below_conduction_band_eV": 0.89}]}, "structure": {"cell": {"a": 6.223, "c": 15.366}, "sites": [["Ca", "6c", 0, 0, 0.3548], ["Pt", "9d", 0.5, 0, 0.5], ["O", "6c", 0, 0, 0.1045], ["O", "18h", 0.149, 0.851, 0.2377]], "relaxed_in": "r²SCAN", "starting_structure": "a measured one from the Crystallography Open Database"}, "ground_state": {"method": "r²SCAN", "program": "our DFT code", "energy_above_hull_meV_per_atom": 0, "magnetic_order": "none"}, "notes_on_the_results": {"notes": ["As the Fermi level rises through the gap, the defect's charge goes from +1 to 0. (+1/0) lies 2.02 eV above the valence-band top and 0.89 eV below the conduction-band bottom. No negative state was found to be stable in the gap (but no starting structure put a second electron into the first one's distortion).", "Counting from the valence-band top, the study from r²SCAN's energies, in the same gap, has (+1/0) at 1.94 eV. That study's energy at a charge of 0 isn't plain r²SCAN's, whose self-interaction tends to spread a carrier. The trapped electron's energy is taken from its orbital, as calculated in the same structure without that carrier.", "At a charge of +1, it has 6 O at 2.31 to 2.46 Å, where Ca had 6 O at 2.29 to 2.41 Å. At a charge of 0, with one unpaired electron and 65% of the atoms' spin on one Pt, it has 6 O at 2.33 to 2.47 Å, where Ca had 6 O at 2.29 to 2.41 Å.", "With self-interaction taken out, the study in r²SCAN traps an electron 0.97 eV from the conduction-band bottom, at a charge of 0. Methods can differ by half an eV or more on such a carrier, even on one structure.", "Where La has a partly filled d or f shell, its levels are less sure, since its structures and spins come from semilocal functionals, and a hybrid too can misplace such a shell. At a charge of −1 the extra electrons spread widely from each of the search's usual starting structures that settled in PBEsol, whose conduction band lies too low. So four distorted starting structures were relaxed again at a k-point where that band lies 0.14 eV higher. None gave a settled structure with those electrons localised in the gap. A DX centre isn't ruled out.", "The remaining notes are on the crystal's structure and ground state.", "Learned potentials relaxed some other structures of this formula and put them higher, and DFT didn't calculate them, so one may still be lower."]}, "run_times": {"this_property": ["Our DFT code, r²SCAN single point (13 atoms, 4×4×4 k-mesh): 6 s on 4 vCPUs (AMD EPYC).", "Our DFT code, HSE06 single point with band energies (13 atoms, 108 k-points, bands at 2 k-points): 61 s on 16 vCPUs (AMD EPYC).", "Our DFT code, r²SCAN single point with band energies (13 atoms, 5×5×5 k-mesh, bands at 4 k-points): 7 s on 4 vCPUs (AMD EPYC).", "Our DFT code, r²SCAN DFPT Γ-point phonons, permittivity and Born charges with their ground state (13 atoms, 108 k-points, further k-points of its own for the field's response): 32 s on 16 vCPUs (AMD EPYC).", "pydefect, finite-size charge corrections, 21 runs: 2 to 4 s each on 4 vCPUs (AMD EPYC), summing to 53 s.", "Its runs, timed or not, include those on the perfect crystal, and the semilocal search for the defect's structures."]}}